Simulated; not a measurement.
{"formula": "Fe3Pt12Zn", "space_group": "P4/mmm", "property": "electric field gradients and quadrupole couplings", "method": {"name": "r²SCAN", "program": "dft", "known_error": "These runs use the DFT code's usual PAW data, as the ground state did."}, "notes": ["The gradients are for atoms at rest. Vzz is the tensor's principal value of largest size. A coupling is the size of eQVzz/h, for the isotope's tabulated quadrupole moment Q (Stone, IAEA, INDC(NDS)-0833, 2021). A site's number counts its element's sites in the structure's order.", "Spin–orbit coupling is left out, which can move the gradients at and beside Pt. In our tests it moved some heavy elements' by next to nothing, and Bi's in Bi₂Se₃ by over half.", "The remaining notes are on the crystal's structure and ground state.", "r²SCAN can give a metal moments that are too large, or that the real one lacks, and can choose the wrong order."], "caution": "Some of these results are doubtful; see the notes after them.", "values": {"sites": {"Fe1": {"Vzz_1e21_V_per_m2": -1.1, "asymmetry": 0.06}, "Fe2": {"Vzz_1e21_V_per_m2": -0.66, "asymmetry": 0.18}, "Pt1": {"Vzz_1e21_V_per_m2": -5.9, "asymmetry": 0.16, "Vzz_axis": "along c"}, "Pt2": {"Vzz_1e21_V_per_m2": -4.88, "asymmetry": 0.17, "Vzz_axis": "along c"}, "Pt3": {"Vzz_1e21_V_per_m2": -6.92, "asymmetry": 0.2, "Vzz_axis": "along c"}, "Pt4": {"Vzz_1e21_V_per_m2": -6.24, "asymmetry": 0.08, "Vzz_axis": "at right angles to c"}, "Pt5": {"Vzz_1e21_V_per_m2": -6.78, "asymmetry": 0.08, "Vzz_axis": "at right angles to c"}, "Zn": {"Vzz_1e21_V_per_m2": 0.5, "asymmetry": 0.21, "isotope": "67Zn", "quadrupole_coupling_size_MHz": 1.46, "highest_NQR_line_MHz": 0.435}}}, "structure": {"cell": {"a": 3.882, "c": 15.567}, "sites": [["Fe", "1a", 0, 0, 0], ["Fe", "2g", 0, 0, 0.2517], ["Pt", "1c", 0.5, 0.5, 0], ["Pt", "1d", 0.5, 0.5, 0.5], ["Pt", "2h", 0.5, 0.5, 0.2491], ["Pt", "4i", 0, 0.5, 0.1246], ["Pt", "4i", 0, 0.5, 0.3736], ["Zn", "1b", 0, 0, 0.5]], "relaxed_in": "r²SCAN", "starting_structure": "a calculated one from the Alexandria database"}, "ground_state": {"method": "r²SCAN", "program": "dft", "energy_above_hull_meV_per_atom": 0, "magnetic_order": "antiferromagnetic"}, "notes_on_the_results": {"notes": ["At Pt5, a coarser mesh of k-points changes the gradient by 5%.", "By Löwdin's projections in the DFT code, Pt3's d orbitals hold 8.99 electrons, and dxy + dx²−y² − (dxz + dyz)/2 − dz² is +0.07, with z along the axis of Vzz; Pt4's d orbitals hold 8.99 electrons, and dxy + dx²−y² − (dxz + dyz)/2 − dz² is +0.07, with z along the axis of Vzz; Pt5's d orbitals hold 9.02 electrons, and dxy + dx²−y² − (dxz + dyz)/2 − dz² is +0.09, with z along the axis of Vzz. These counts move charge from anions to cations, so they compare only between sites with like neighbours, and to about 0.03 electron. A positive imbalance makes Vzz more positive, but uneven p orbitals, which aren't counted, often outweigh it.", "The gradient at Pt1, Pt2, Pt3, Pt4 and Pt5 is what is left of large parts that cancel.", "At Fe1, Fe2 and Zn, a coarser mesh of k-points may change the gradient by up to a quarter, or by 0.04 × 10²¹ V/m² where it is small.", "We haven't compared a gradient at Pt1, Pt2, Pt3, Pt4 and Pt5 with measurement, so the known error doesn't cover it.", "The gradients are those of the magnetic state, whose order, uneven filling of the orbitals or slight distortion can give a site a gradient or an asymmetry that the structure's symmetry forbids. Where it makes a site's atoms differ, the largest is given. Vzz runs from −6.24 to −4.59 at Pt4. An NQR line leaves out the hyperfine field of that order, which would split it."]}, "run_times": {"this_property": ["r²SCAN single point with electric field gradients (32 atoms, 224 k-points, spin-polarised): 9.4 min on 16 vCPUs (Intel Xeon).", "r²SCAN single point with electric field gradients on a coarser k-mesh as a check (32 atoms, 112 k-points, spin-polarised): 1.9 min on 16 vCPUs (Intel Xeon).", "r²SCAN single point (32 atoms, 486 k-points, spin-polarised): 3.9 min on 16 vCPUs (AMD EPYC).", "Together these used 4.0 vCPU-hours."]}}